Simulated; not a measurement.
{"formula": "LiMgPS4", "space_group": "I-4", "property": "refractive index and optical absorption", "method": {"name": "r²SCAN by independent particles, moved to HSE06's gap, without excitons, local fields, phonons or spin–orbit coupling", "program": "dft", "known_error": "In our tests on 54 crystals with direct gaps over 1.2 eV, it missed the refractive index measured below the gap by 3% on average, while Abbe numbers were about a quarter too high, and absorption near the edge was often only half the measured."}, "notes": ["The onsets share the error of HSE06's gap. In our tests on 150 semiconductors to which it gave 1 to 4 eV, HSE06 missed the measured gap by 0.3 eV on average, and was up to about 1 eV too narrow in ionic ones.", "Coordinates of k are in the reciprocal axes of the conventional cell.", "The remaining notes are on the crystal's structure and ground state.", "The gap in r²SCAN is typically 20 to 30% too narrow, by our tests."], "caution": "The crystal's structure or ground state is in some doubt; see the notes after the results.", "values": {"refractive_index_at_long_wavelengths": 2.03, "electronic_permittivity": 4.12, "refractive_index_at_589_nm": 2.09, "refractive_index_at_589_nm_by_polarisation": {"across c": 2.11, "along c": 2.05}, "birefringence_at_long_wavelengths": 0.063, "birefringence_at_589_nm": 0.067, "abbe_number": 24, "onset_of_direct_absorption_at_1_per_μm_eV": 4.34, "onset_above_band_gap_eV": 0.48, "onset_of_direct_absorption_at_10_per_μm_eV": 5.29, "direct_absorption_at_589_nm_per_μm": 0, "efficiency_of_an_ideal_solar_cell_0.5_μm_thick_by_direct_absorption_percent": 0.0}, "structure": {"cell": {"a": 5.999, "c": 8.88}, "sites": [["Li", "2a", 0, 0, 0], ["Mg", "2b", 0, 0, 0.5], ["P", "2c", 0, 0.5, 0.25], ["S", "8g", 0.2055, 0.2907, 0.1318]], "relaxed_in": "r²SCAN", "starting_structure": "a calculated one, made by putting other elements into a structure from the Materials Project or the Crystallography Open Database and relaxing it with the learned potential PET-OMat"}, "ground_state": {"method": "r²SCAN", "program": "dft", "energy_above_hull_meV_per_atom": 18, "magnetic_order": "none"}, "notes_on_the_results": {"notes": ["Every transition is moved up by 0.78 eV, which makes the least direct gap 4.08 eV, as in HSE06. The band gap in HSE06 is 3.86 eV, and without phonons nothing is absorbed between the two.", "The transition across r²SCAN's least direct gap, at the zone-boundary point k = (0, 0, 1), is weak: its Kane energy 2|p|²/m is 0.01 eV, as a mean over polarisations (0.02 across c and 0.00 along c). That is summed over the 2 transitions within about 0.03 eV of the lowest. The first transition at that point whose mean Kane energy is 1 eV or more lies 1.37 eV higher.", "Some polarisation reaches 1 per μm at 4.21 eV, and at 4.49 eV all of them do, a spread of 0.28 eV. By axis, it is first reached at 4.49 eV across c and 4.21 eV along c.", "Up to 11 eV, the mean ε₂, smoothed by 0.1 eV, has peaks of 6.5 at 5.9 eV, 6.8 at 6.4 eV and 8.0 at 8.8 eV.", "The remaining notes are on the crystal's structure and ground state.", "Another structure of this formula, one built by analogy with a form of LiMgPO₄, in space group Pnma, lies 13 meV per atom below the crystal."]}, "run_times": {"this_property": ["HSE06 single point with band energies (7 atoms, 4×4×4 k-mesh, bands at 1 k-point): 18 s on 16 vCPUs (Intel Xeon).", "r²SCAN single point with independent-particle optics (7 atoms, 5×5×5 k-mesh, 52 bands, k·p interpolation between the k-points): 51 s on 4 vCPUs (Intel Xeon).", "r²SCAN single point with independent-particle optics (7 atoms, 5×5×5 k-mesh, 1 k-point for the optics, 15 empty bands): 6 s on 4 vCPUs (Intel Xeon).", "Together these used 8.6 vCPU-minutes."]}}